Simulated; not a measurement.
{"series": "recombinative desorption, as the cover of the other sites changes (reaction: Cl* + H* → HCl(g); crystal: Si; face: (001)-2×1; a guest atom: with one C atom in the nearest like top site that isn't bonded to the site; at neighbouring atoms of two dimers in one row (Si–Cl and Si–H))", "what_changes": "the cover of the other sites", "about": "These values are gathered from the members' own records, and the series may have further members that aren't given here. A pair of members is compared in the methods that have both. The methods disagree on it if two put it in opposite orders, each by more than any stated margin, and it's otherwise too close to tell if one is within that margin. Signs are counted likewise. A percentage is null where the mean size is within the margin. Agreement between methods doesn't show that they're right.", "quantities": [{"quantity": "the reaction energy, in eV", "methods_and_checks": ["Plane-wave PAW DFT on slabs in the DFT code, with no zero-point terms. A learned potential proposed the structures, r²SCAN+rVV10 converged them, and any other method is a single point on those. This sort of step missed our check against measurements. Against 6 measured barriers to the desorption of H₂ from Si, Ge and diamond, and of HCl and HBr from Ge, with zero-point terms added and the lowest of our mechanisms for each, r²SCAN+rVV10 was off by 0.33 eV on average (15% of their mean size), and too high in 4. On the same structures the error was 0.34 eV (15%) in HSE06-D3(BJ), 0.43 eV (19%) in rev-vdW-DF2, 0.49 eV (21%) in RPBE. Of 8 differences over 0.3 eV between those cases, r²SCAN+rVV10 had the right sign in 8, and was off by 0.63 eV (39%) on average. Most of the references rest on desorption peaks with an assumed prefactor, and are uncertain by about 15%. The largest misses, on diamond, are each for one mechanism. RPBE has no dispersion term, so can put a state that dispersion binds, as it does a large adsorbed molecule, far too high. The methods' agreement is therefore also counted without it."], "members": [{"member": "H", "note": "Its own record lists a doubt.", "r²SCAN+rVV10": 3.13, "HSE06-D3(BJ)": 3.12, "rev-vdW-DF2": 3.07, "RPBE": 2.74}, {"member": "none", "note": "Its own record lists a doubt.", "r²SCAN+rVV10": 2.83, "HSE06-D3(BJ)": 2.7, "rev-vdW-DF2": 2.38, "RPBE": 2.08}], "agreement": {"margin": 0.03, "all methods but RPBE": {"on_each_member's_sign": {"agree": 2, "disagree": 0}, "on_each_pair's_order": {"agree": 1, "disagree": 0}}, "all methods": {"on_each_member's_sign": {"agree": 2, "disagree": 0}, "on_each_pair's_order": {"agree": 1, "disagree": 0}}, "HSE06-D3(BJ) against r²SCAN+rVV10": {"on_each_member's_sign": {"agree": 2, "disagree": 0}, "on_each_pair's_order": {"agree": 1, "disagree": 0}, "mean_difference": -0.07, "mean_absolute_difference_as_percent_of_the_mean_size": 2.3, "mean_absolute_difference_in_changes_between_members_as_percent_of_their_mean_size": 40.0}, "rev-vdW-DF2 against r²SCAN+rVV10": {"on_each_member's_sign": {"agree": 2, "disagree": 0}, "on_each_pair's_order": {"agree": 1, "disagree": 0}, "mean_difference": -0.255, "mean_absolute_difference_as_percent_of_the_mean_size": 8.6, "mean_absolute_difference_in_changes_between_members_as_percent_of_their_mean_size": 130.0}, "RPBE against r²SCAN+rVV10": {"on_each_member's_sign": {"agree": 2, "disagree": 0}, "on_each_pair's_order": {"agree": 1, "disagree": 0}, "mean_difference": -0.57, "mean_absolute_difference_as_percent_of_the_mean_size": 19.1, "mean_absolute_difference_in_changes_between_members_as_percent_of_their_mean_size": 120.0}}}]}